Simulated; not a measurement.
{"formula": "RbGdHgSe3", "space_group": "Cmcm", "property": "electric field gradients and quadrupole couplings", "method": {"name": "r²SCAN+rVV10", "program": "dft", "known_error": "These runs use the DFT code's usual PAW data, as the ground state did."}, "notes": ["The gradients are for atoms at rest. Vzz is the tensor's principal value of largest size. A coupling is the size of eQVzz/h, for the isotope's tabulated quadrupole moment Q (Stone, IAEA, INDC(NDS)-0833, 2021). A site's number counts its element's sites in the structure's order.", "Spin–orbit coupling is left out, which can move the gradients at and beside Gd and Hg. In our tests it moved some heavy elements' by next to nothing, and Bi's in Bi₂Se₃ by over half.", "The gradient at Gd is less sure than the known error says: in our tests on three metals, Gd's was 0.4 to 1.6 times the measured one.", "We haven't compared a gradient at Hg with measurement, so the known error doesn't cover it.", "The gradients are those of the magnetic state, whose order, uneven filling of the orbitals or slight distortion can give a site a gradient or an asymmetry that the structure's symmetry forbids. Where it makes a site's atoms differ, the largest is given. An NQR line leaves out the hyperfine field of that order, which would split it.", "The remaining notes are on the crystal's structure and ground state.", "The gap in r²SCAN+rVV10 is typically 20 to 30% too narrow, by our tests.", "r²SCAN+rVV10 can choose the wrong magnetic order, or give one to a crystal that really has none."], "structure": {"cell": {"a": 4.255, "b": 15.072, "c": 11.068}, "sites": [["Rb", "4c", 0, 0.254, 0.25], ["Gd", "4a", 0, 0, 0], ["Hg", "4c", 0, 0.5462, 0.25], ["Se", "4c", 0, 0.9326, 0.25], ["Se", "8f", 0, 0.3708, 0.5446]], "relaxed_in": "r²SCAN+rVV10", "starting_structure": "a calculated one, made by putting other elements into a structure from the Materials Project or the Crystallography Open Database and relaxing it with the learned potential PET-OMat"}, "values": {"sites": {"Rb": {"Vzz_1e21_V_per_m2": 1.21, "asymmetry": 0.27, "isotope": "87Rb", "quadrupole_coupling_size_MHz": 3.89, "highest_NQR_line_MHz": 1.97}, "Gd": {"Vzz_1e21_V_per_m2": 8.07, "asymmetry": 0.16, "isotope": "155Gd", "quadrupole_coupling_size_MHz": 248, "highest_NQR_line_MHz": 124}, "Hg": {"Vzz_1e21_V_per_m2": -18.6, "asymmetry": 0.35, "Vzz_axis": "along c", "isotope": "201Hg", "quadrupole_coupling_size_MHz": 174, "highest_NQR_line_MHz": 88.8}, "Se1": {"Vzz_1e21_V_per_m2": -13.7, "asymmetry": 0.63}, "Se2": {"Vzz_1e21_V_per_m2": 26.5, "asymmetry": 0.06}}}, "ground_state": {"method": "r²SCAN+rVV10", "program": "dft", "energy_above_hull_meV_per_atom": 4, "magnetic_order": "antiferromagnetic"}, "run_times": {"this_property": ["r²SCAN+rVV10 single point with electric field gradients (24 atoms, 72 k-points, spin-polarised): 53 s on 16 vCPUs (Intel Xeon)."]}}